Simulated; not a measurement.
{"formula": "Sc6NiRh", "space_group": "I4/mmm", "property": "optical response and colour of a metal", "method": {"name": "r²SCAN", "program": "dft", "known_error": "In our tests on 21 metals, its reflectance near 633 nm missed the measured one by 4 percentage points in the median, but by 19 to 28 in copper, TiN and AuAl₂, and in an earlier test by 38 in VN."}, "notes": ["The spectrum is that of independent particles, without local fields or spin–orbit coupling. The free electrons' damping isn't calculated, but taken as 0.1 eV. The transitions between bands are smeared by 0.1 eV, and their lifetimes, which would smooth peaks and dips, are left out.", "A reflectance is a flat surface's at normal incidence, and the colour is that of its mirror reflection in daylight. They and ε are means over polarisations. The film is free-standing and has that mean ε, and the sunlight is AM1.5G. The sphere is far smaller than the wavelength, and a value for a range is a mean over photon energy. The dip is the lowest clear local minimum from 390 to 750 nm, and its place is only rough.", "These are the figures of the magnetic order that is given, and can change much with that order. The plasma energy and colour can be far off if the moments are false.", "The lowest plasmon is taken as the first energy at which ε₁ rises through zero with an ε₂ under 2, or under 5 if that zero is sharp. The strongest peak of energy loss can lie far higher. Over 8 eV ε₁ often grazes zero, so the plasmon can be many eV wide, and another zero could have counted. Its energy hasn't been tested against measurement.", "The remaining notes are on the crystal's structure and ground state.", "r²SCAN can give a metal moments that are too large, or that the real one lacks, and can choose the wrong order."], "structure": {"cell": {"a": 4.616, "c": 15.544}, "sites": [["Sc", "4e", 0, 0, 0.2496], ["Sc", "8g", 0, 0.5, 0.098], ["Ni", "2a", 0, 0, 0], ["Rh", "2b", 0, 0, 0.5]], "relaxed_in": "r²SCAN", "starting_structure": "a calculated one from the Alexandria database"}, "values": {"unscreened_plasma_energy_of_free_electrons_eV": 3.17, "least_unscreened_plasma_energy_over_polarisations_eV": 2.43, "polarisation_of_plasmon_and_onset": "across c", "lowest_plasmon_eV": 12.67, "interband_onset_eV": null, "reflectance_percent": {"450 nm": 41, "550 nm": 42, "633 nm": 47, "650 nm": 49}, "permittivity_at_633_nm": {"ε1": -1.4, "ε2": 11}, "dip_in_reflectance": {"wavelength_nm": 390, "reflectance_percent": 37}, "interband_ε2": {"0.5 eV": 56, "0.75 eV": 40, "1 eV": 33, "1.25 eV": 22, "1.5 eV": 16, "2 eV": 11, "3 eV": 9.3, "5 eV": 6.9}, "plasmonic_quality_−ε1/ε2_at_633_nm": 0.12, "colour_CIELAB": {"L*": 71, "a*": 3, "b*": 2, "C*": 3}, "sunlight_absorbed_by_an_opaque_piece_percent": 46, "daylight_through_a_10_nm_film_percent": 38, "width_of_hyperbolic_range_eV": 0.0, "absorption_of_a_small_sphere_in_water_um2_per_um3": {"400 to 700 nm": 21, "700 to 1350 nm": 7.5}, "mean_interband_ε2_from_800_to_2500_nm": 32}, "ground_state": {"method": "r²SCAN", "program": "dft", "energy_above_hull_meV_per_atom": 72, "magnetic_order": "ferromagnetic"}, "notes_on_the_results": {"notes": ["The free electrons' plasma energy is 3.17 eV (3.5 across c and 2.4 along c). The plasmon is given for light polarised across c, where the crystal conducts best. That polarisation's ε₁ first rises through zero at 2.08 eV, but with an ε₂ of 11 that is too damped to count as a plasmon. The lowest zero that is sharp, or has little loss, is the plasmon at 12.67 eV.", "Up to 8 eV, the mean ε₂ of the transitions between bands has a local peak of 12 at 3.8 eV. For light polarised across c, the ε₂ of the transitions between bands is already over 1 at 0.3 eV, the lowest energy that is looked at, so no onset is given. A clear window, in which it stays under 1 just above the plasmon, is looked for only where the plasmon lies under 5 eV.", "The absorption of a small sphere of it in water has no strong, clear peak between 0.5 and 5 eV, but rises to 75 μm² per μm³ by 5 eV. The sphere's plasmon needs ε₁ near −3.5 and a small ε₂.", "From 3.87 eV to 4.10 eV, ε₁ is negative for one polarisation and positive for another, and that is the widest of several such stretches. But to count as hyperbolic it has to be larger in size than ε₂ in both, and no such range is 0.05 eV wide. Within that stretch it comes nearest at 3.98 eV, where ε is −0.26 + 12i across c and 0.24 + 11i along c."]}, "run_times": {"this_property": ["r²SCAN single point with independent-particle optics (8 atoms, 576 k-points, 142 bands, k·p interpolation between the k-points, spin-polarised): 3.0 min on 4 vCPUs (AMD EPYC)."]}}